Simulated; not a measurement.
{"material": "amorphous SiO₂/largely crystalline HfO₂ with an oxide layer of 75% Na and 25% Sn", "family": "dipole layers between amorphous silica and largely crystalline hafnia", "design": {"dopant": "Sn", "codopant": "Na", "share": 75}, "added_cations_1e14_per_cm2": {"Na": 5.44, "Sn": 1.81}, "method": "Learned potentials made this structure. NEP89 quenched the two films, and PET-MAD relaxed them, and then, with every mass set to 25 u, melted the middle of the stack at 5000 K, held it at 3200 K for 4.5 ps, cooled it to 1400 K in 9 ps and then to 100 K, and relaxed it. r²SCAN at 500 eV (PAW, Γ point, dipole correction) then relaxed it for up to 12 steps, towards 0.12 eV/Å. Atoms tagged 0 stayed where the potentials put them, and those tagged 2 moved as one body. The undoped stacks' and crystalline oxides' values were calculated beforehand in the DFT code, with the same PAW files. A threshold shift is the vacuum step of a blank, which is the same stack with a layer of HfO₂, less this stack's.", "check_against_measurements": "This method missed its check: for six elements, differences between mean shifts were 0.32 V off, where 0.25 was allowed and predicting no change gives 0.44. That supports a large change's direction, and not its size. The other quantities are unchecked. No measured shift was compared for Na. No measured shift was compared for Sn.", "limits": "There is no silicon channel, gate metal or fixed charge, and the layer was put at the interface by hand. The potentials have no explicit long-range electrostatics. PET-MAD's energies favour large dipoles more than r²SCAN's do, so it probably exaggerates differences between layers. The slab's free faces can set its gap. The melt's height is fixed by an assumed volume for each oxide, which the added thickness mostly repeats.", "note": "This is one small glass. Its step scatters from glass to glass by 0.6 to 1.2 V, depending on the layer, so only the mean of many is a prediction. A state's shares are as the DFT code divides it among the atoms, and another division would give other shares.", "zero_of_the_shifts": "The blank only adds HfO₂ to HfO₂, which should shift nothing, yet its vacuum step lies 0.26 ± 0.05 V from that of the stack with no layer, for an unknown cause. So the zero of these shifts is unsure by about that much, and those from the blank were mostly more negative than the measured ones.", "threshold_shift_of_all_cells_V": {"mean": -1.238, "standard_error": 0.077, "cells": 121, "mean_from_the_stack_with_no_layer": -0.966}, "r2SCAN": {"vacuum_step_hafnia_less_silica_eV": 1.201, "slab_gap_eV": 3.0, "highest_filled_state_shares": {"O": 0.93, "Si": 0.0, "Hf": 0.01, "Na": 0.04, "Sn": 0.01}, "lowest_empty_state_shares": {"O": 0.71, "Si": 0.24, "Hf": 0.01, "Na": 0.04, "Sn": 0.01}, "threshold_shift_V": -2.372, "largest_force_left_eV_per_angstrom": 0.116, "dopants": {"Na": {"effective_coordination_number": 4.41, "oxygen_bond_angstrom": 2.379, "share_of_its_oxygens_on_Si": 0.42, "share_of_its_oxygens_on_Hf": 0.54}, "Sn": {"effective_coordination_number": 5.11, "oxygen_bond_angstrom": 2.061, "share_of_its_oxygens_on_Si": 0.09, "share_of_its_oxygens_on_Hf": 0.82}}, "Si_O_Si_bridges": 47, "oxygens_on_one_Si": 2, "O_O_bonds": 0}, "structure_from_the_learned_potentials": {"cell_angstrom": [10.5, 10.5, 28.0], "elements": "O O O O O Si Si O O O O O O O Si O O Si O O O Si Si Si Si O O Si O O O Si O Si O O O O O O O Si O O O Si O Si O O Si Si O O Si O Si O O Si Si O O O Si O Si O O Si O Si Hf Hf Hf Hf Hf O O O O Hf O O Hf O Hf Hf Hf O O O O Hf O Hf O O O O O O O O O O O O O O O Hf Hf O Hf O Hf O O O Hf O Hf O O O O Hf O Hf O Hf Hf Hf O O O O O O O O O Hf O O Na Na Sn O Sn O O Na O O Na Na Na", "tags": "111011110011111000011110100010110000011011011000010000010010110001100001212121212122212122111222111222212211211212212212111122111111212212212211111111111111111", "positions_angstrom": [[8.604, 7.034, 14.933], [2.274, 7.513, 10.07], [2.161, 4.571, 9.794], [6.349, 4.383, 5.525], [6.961, 9.007, 9.01], [3.034, 7.27, 11.481], [1.896, 4.483, 11.387], [4.626, 7.156, 11.178], [3.03, 7.819, 5.878], [0.044, 4.913, 8.256], [10.329, 0.137, 9.906], [8.09, 3.678, 11.781], [8.173, 10.228, 11.002], [6.246, 3.452, 19.133], [2.525, 10.13, 11.815], [4.617, 9.996, 6.046], [5.6, 1.878, 5.532], [1.66, 4.864, 8.312], [2.139, 3.711, 7.28], [2.364, 5.891, 12.063], [7.269, 7.605, 11.201], [6.573, 3.595, 11.173], [2.462, 8.845, 9.168], [7.954, 4.515, 5.79], [6.059, 6.624, 10.681], [3.749, 8.804, 8.227], [10.024, 2.492, 7.211], [2.183, 3.877, 5.659], [6.572, 2.894, 9.668], [4.959, 3.397, 7.605], [1.038, 0.084, 12.15], [9.538, 3.136, 11.232], [3.728, 3.622, 5.229], [8.817, 10.15, 5.926], [9.662, 0.844, 5.194], [1.021, 2.878, 5.064], [1.15, 9.013, 8.224], [6.11, 5.118, 11.223], [6.274, 6.508, 9.072], [2.187, 6.271, 7.717], [0.295, 4.106, 11.634], [3.993, 2.216, 11.5], [5.723, 0.973, 8.004], [9.38, 8.36, 9.574], [2.689, 10.063, 10.187], [6.803, 7.678, 8.077], [1.872, 5.429, 5.25], [10.202, 9.527, 8.708], [5.679, 7.827, 6.908], [3.622, 0.803, 12.196], [5.149, 3.364, 5.977], [10.038, 2.383, 5.583], [9.385, 9.998, 7.427], [8.171, 4.303, 7.405], [5.798, 0.552, 6.422], [4.098, 2.13, 9.856], [9.48, 3.697, 8.153], [8.848, 3.365, 5.043], [9.659, 1.705, 11.923], [4.233, 8.568, 6.712], [7.97, 8.789, 10.311], [9.311, 3.039, 9.617], [7.244, 10.468, 6.042], [8.555, 5.945, 5.273], [9.135, 7.288, 5.992], [2.842, 3.283, 11.902], [5.281, 2.353, 8.788], [8.223, 7.359, 7.351], [0.26, 7.228, 6.17], [1.817, 6.752, 6.206], [8.934, 8.699, 5.191], [9.909, 0.074, 11.635], [0.967, 1.362, 22.52], [3.839, 1.35, 15.312], [3.561, 3.112, 21.436], [10.26, 6.512, 16.291], [8.81, 6.612, 21.412], [8.533, 2.596, 15.04], [2.445, 4.861, 21.14], [2.8, 0.853, 17.052], [7.69, 4.863, 21.128], [1.88, 3.687, 16.455], [4.932, 3.116, 22.909], [7.374, 10.107, 22.945], [6.226, 1.361, 22.532], [9.053, 8.32, 17.096], [3.562, 6.614, 21.433], [7.875, 4.844, 18.905], [8.808, 10.112, 21.411], [2.118, 3.11, 22.957], [8.772, 6.641, 19.387], [3.919, 6.626, 19.328], [3.644, 2.85, 19.299], [6.227, 4.862, 22.529], [10.176, 3.112, 22.887], [0.971, 4.86, 22.522], [2.984, 10.181, 14.743], [6.188, 8.101, 17.218], [2.496, 2.7, 14.867], [4.971, 1.368, 20.95], [4.972, 8.362, 20.949], [7.375, 6.612, 22.943], [2.117, 6.613, 22.949], [3.475, 10.234, 19.374], [7.691, 8.362, 21.125], [10.218, 1.366, 20.931], [6.499, 4.756, 15.322], [8.928, 3.299, 19.298], [10.219, 8.366, 20.932], [4.906, 2.474, 16.881], [3.136, 4.837, 17.337], [6.228, 8.36, 22.527], [7.057, 6.411, 16.246], [7.375, 3.113, 22.945], [0.97, 8.363, 22.52], [7.176, 1.4, 17.413], [3.56, 10.115, 21.432], [4.931, 10.115, 22.904], [2.856, 8.616, 12.368], [2.116, 10.113, 22.953], [4.549, 8.489, 18.566], [0.672, 8.029, 15.271], [5.459, 1.679, 18.743], [0.914, 9.93, 18.358], [10.177, 6.613, 22.887], [4.931, 6.614, 22.909], [1.062, 2.694, 17.973], [10.097, 8.395, 18.84], [6.158, 5.62, 17.932], [4.544, 4.77, 18.731], [5.839, 10.153, 18.649], [1.849, 9.551, 16.214], [8.808, 3.113, 21.412], [1.969, 1.06, 18.845], [2.443, 1.365, 21.137], [10.219, 4.861, 20.934], [0.097, 0.06, 15.724], [2.446, 8.366, 21.139], [4.969, 4.867, 20.949], [8.696, 9.884, 19.158], [10.175, 10.118, 22.886], [7.69, 1.362, 21.134], [8.606, 5.404, 17.047], [7.464, 9.785, 17.477], [9.388, 9.757, 12.996], [0.648, 6.874, 17.996], [0.069, 1.715, 14.243], [1.007, 4.9, 19.172], [9.416, 9.124, 14.927], [5.482, 2.711, 11.977], [6.73, 2.698, 15.768], [3.245, 8.485, 17.176], [0.518, 4.817, 15.629], [7.303, 0.525, 13.477], [7.674, 9.902, 15.444], [5.629, 1.599, 14.503], [8.009, 1.004, 9.065], [9.433, 1.936, 17.452], [8.678, 4.638, 14.14]]}, "structure_after_r2SCAN": {"cell_angstrom": [10.5, 10.5, 28.0], "elements": "O O O O O Si Si O O O O O O O Si O O Si O O O Si Si Si Si O O Si O O O Si O Si O O O O O O O Si O O O Si O Si O O Si Si O O Si O Si O O Si Si O O O Si O Si O O Si O Si Hf Hf Hf Hf Hf O O O O Hf O O Hf O Hf Hf Hf O O O O Hf O Hf O O O O O O O O O O O O O O O Hf Hf O Hf O Hf O O O Hf O Hf O O O O Hf O Hf O Hf Hf Hf O O O O O O O O O Hf O O Na Na Sn O Sn O O Na O O Na Na Na", "tags": "111011110011111000011110100010110000011011011000010000010010110001100001212121212122212122111222111222212211211212212212111122111111212212212211111111111111111", "positions_angstrom": [[9.02, 6.864, 14.636], [2.256, 7.473, 10.043], [2.154, 4.557, 9.783], [6.349, 4.383, 5.525], [6.965, 9.02, 8.979], [3.011, 7.21, 11.458], [1.852, 4.439, 11.372], [4.596, 7.074, 11.135], [3.03, 7.819, 5.878], [0.044, 4.913, 8.256], [10.417, 0.143, 9.873], [8.079, 3.548, 11.784], [8.15, 10.315, 10.952], [6.68, 3.36, 18.78], [2.646, 10.103, 11.878], [4.617, 9.996, 6.046], [5.6, 1.878, 5.532], [1.66, 4.864, 8.312], [2.139, 3.711, 7.28], [2.338, 5.836, 12.044], [7.225, 7.69, 11.196], [6.57, 3.609, 11.184], [2.463, 8.83, 9.184], [7.954, 4.515, 5.79], [6.075, 6.65, 10.682], [3.749, 8.804, 8.227], [10.024, 2.492, 7.211], [2.183, 3.877, 5.659], [6.552, 2.901, 9.672], [4.959, 3.397, 7.605], [1.202, 0.229, 12.149], [9.53, 3.072, 11.23], [3.728, 3.622, 5.229], [8.817, 10.15, 5.926], [9.662, 0.844, 5.194], [1.021, 2.878, 5.064], [1.15, 9.013, 8.224], [6.263, 5.166, 11.228], [6.284, 6.514, 9.067], [2.187, 6.271, 7.717], [0.248, 4.1, 11.612], [3.971, 2.219, 11.473], [5.723, 0.973, 8.004], [9.362, 8.397, 9.576], [2.73, 10.012, 10.223], [6.803, 7.678, 8.077], [1.872, 5.429, 5.25], [10.202, 9.527, 8.708], [5.679, 7.827, 6.908], [3.794, 0.763, 12.137], [5.149, 3.364, 5.977], [10.038, 2.383, 5.583], [9.385, 9.998, 7.427], [8.171, 4.303, 7.405], [5.798, 0.552, 6.422], [4.07, 2.127, 9.824], [9.48, 3.697, 8.153], [8.848, 3.365, 5.043], [9.736, 1.641, 11.888], [4.233, 8.568, 6.712], [7.957, 8.864, 10.323], [9.31, 3.015, 9.602], [7.244, 10.468, 6.042], [8.555, 5.945, 5.273], [9.135, 7.288, 5.992], [2.723, 3.176, 11.837], [5.273, 2.354, 8.794], [8.223, 7.359, 7.351], [0.26, 7.228, 6.17], [1.817, 6.752, 6.206], [8.934, 8.699, 5.191], [10.116, 0.056, 11.559], [1.418, 1.285, 22.239], [4.227, 1.179, 15.017], [4.013, 3.035, 21.154], [10.709, 6.338, 16.041], [9.261, 6.535, 21.131], [8.861, 2.455, 14.705], [2.896, 4.784, 20.858], [3.074, 0.793, 16.722], [8.142, 4.786, 20.846], [2.401, 3.495, 16.244], [5.384, 3.039, 22.627], [7.826, 10.03, 22.664], [6.678, 1.284, 22.25], [9.433, 8.157, 16.81], [4.014, 6.537, 21.151], [8.312, 4.752, 18.633], [9.259, 10.035, 21.13], [2.57, 3.033, 22.675], [9.215, 6.564, 19.101], [4.341, 6.554, 19.041], [4.096, 2.772, 19.018], [6.678, 4.785, 22.247], [10.628, 3.035, 22.606], [1.422, 4.783, 22.241], [3.273, 10.05, 14.435], [6.571, 8.01, 16.922], [2.977, 2.596, 14.568], [5.423, 1.291, 20.669], [5.424, 8.285, 20.667], [7.827, 6.535, 22.662], [2.569, 6.536, 22.668], [3.92, 10.184, 19.065], [8.142, 8.284, 20.843], [10.67, 1.288, 20.649], [6.878, 4.626, 15.133], [9.362, 3.215, 19.026], [10.671, 8.289, 20.651], [5.265, 2.238, 16.604], [3.62, 4.735, 17.042], [6.68, 8.283, 22.246], [7.457, 6.312, 15.994], [7.826, 3.036, 22.664], [1.422, 8.286, 22.238], [7.596, 1.277, 17.124], [4.011, 10.038, 21.15], [5.382, 10.038, 22.622], [2.84, 8.546, 12.342], [2.568, 10.036, 22.671], [4.965, 8.406, 18.284], [1.067, 7.868, 14.994], [5.878, 1.564, 18.496], [1.319, 9.815, 18.07], [10.629, 6.536, 22.605], [5.382, 6.537, 22.627], [1.49, 2.614, 17.786], [10.482, 8.271, 18.565], [6.604, 5.589, 17.715], [4.988, 4.698, 18.474], [6.283, 10.043, 18.388], [2.188, 9.429, 15.962], [9.26, 3.036, 21.131], [2.363, 0.948, 18.592], [2.895, 1.288, 20.856], [10.671, 4.784, 20.653], [0.414, -0.123, 15.396], [2.898, 8.289, 20.858], [5.421, 4.79, 20.668], [9.13, 9.8, 18.846], [10.626, 10.041, 22.604], [8.142, 1.285, 20.852], [9.03, 5.292, 16.764], [7.87, 9.666, 17.186], [9.666, 9.412, 12.627], [1.094, 6.786, 17.71], [0.462, 1.702, 14.131], [1.442, 4.796, 18.883], [9.77, 8.9, 14.642], [5.384, 2.854, 11.954], [7.1, 2.553, 15.517], [3.673, 8.445, 16.878], [1.006, 4.621, 15.453], [7.734, 0.467, 13.299], [8.048, 9.72, 15.144], [6.018, 1.467, 14.214], [7.971, 1.033, 9.088], [9.843, 1.75, 17.402], [9.047, 4.541, 14.016]]}, "run_times": ["melt and quench of 2 cells with the learned potential PET-MAD, 64 runs (159 atoms): 3,221 to 5,228 s each on 4 vCPUs (AMD EPYC, Intel Xeon).", "r²SCAN relaxation, 124 runs (159 atoms): 97 to 925 s each on 16 vCPUs (AMD EPYC, Intel Xeon).", "HSE06 single point, 4 runs (159 atoms): 355 to 766 s each on 16 vCPUs (AMD EPYC, Intel Xeon)."]}